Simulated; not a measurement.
{"formula": "TiPtGa", "space_group": "P6_3/mmc", "property": "vacancy", "of": {"defect": "Ti vacancy", "charge": 0}, "method": {"name": "r²SCAN supercell, relaxed in a fixed cell", "program": "dft", "known_error": "In 25 pure metals the vacancy's energy was 0.3 eV from the measured one on average and up to 1.1 eV off; no alloy or metallic compound was checked, and of magnetic compounds only two oxides, whose O vacancies were 0.3 and 0.9 eV too high."}, "notes": ["The values leave out spin–orbit coupling.", "The remaining notes are on the crystal's structure and ground state.", "A real form can lie above another if it is made at high pressure or temperature. DFT can also misrank two forms, as r²SCAN puts rutile above anatase, and hcp Co above bcc."], "caution": "The crystal's structure or ground state is in some doubt; see the notes after the results.", "values": {"formation_energy_with_its_atom_put_in_its_element_eV": null, "element_as": null, "change_of_net_moment_muB": null}, "structure": {"cell": {"a": 4.365, "c": 5.558}, "sites": [["Ti", "2a", 0, 0, 0], ["Pt", "2c", "1/3", "2/3", 0.25], ["Ga", "2d", "1/3", "2/3", 0.75]], "relaxed_in": "r²SCAN", "starting_structure": "a calculated one from the Materials Project"}, "ground_state": {"method": "r²SCAN", "program": "dft", "energy_above_hull_meV_per_atom": 17, "magnetic_order": "antiferromagnetic"}, "notes_on_the_results": {"notes": ["Its energy isn't settled. The supercell's run with the atom put back didn't finish, so it isn't known how much the crystal itself gains by distorting. It changes the moments of atoms over 5.2 Å away by up to 0.9 μB, so the supercell has left the crystal's magnetic state. In a supercell of 84 atoms that repeats every 11.5 Å, the calculation gave 2.02 eV for the vacancy, against ω-Ti (space group P6/mmm, lower in r²SCAN than its usual form). The cell's net moment changed by 2.70 μB. A lone vacancy's energy in this crystal may be very different, so nothing here counts as a value. A learned potential (PET-OMat) gave DFT its first guess.", "The remaining notes are on the crystal's structure and ground state.", "The crystal lies 17 meV per atom above another structure of this formula, one built by analogy with a form of HfPtGa, in space group P-62c.", "DFT often gives a metal weak moments that the real one lacks, so this one's may not be real.", "In its magnetic order, a distortion shifts atoms by up to 0.02 Å, which is averaged out in the structure that is given."]}, "run_times": {"this_property": ["The learned potential PET-OMat, relaxations of a supercell with a vacancy (83 atoms, 1 defect position): 38 s on 16 vCPUs (AMD EPYC).", "r²SCAN relaxation in a fixed cell (83 atoms, 18 k-points, spin-polarised, 23 steps): 83 min on 16 vCPUs (Intel Xeon).", "r²SCAN single point, 3 runs (spin-polarised): from 36 s (12 atoms, 126 k-points) to 12 min (83 atoms, 18 k-points) on 16 vCPUs (Intel Xeon), summing to 15 min.", "r²SCAN single point (83 atoms, 120 k-points, spin-polarised): 8.0 min on 32 vCPUs (AMD EPYC).", "r²SCAN relaxation in a fixed cell, with its SCF unconverged, 2 runs (84 atoms, 18 k-points, spin-polarised): 2.8 to 3.5 h each on 16 vCPUs (Intel Xeon).", "r²SCAN relaxation in a fixed cell, out of memory (84 atoms, 18 k-points, spin-polarised): 6 s on 32 vCPUs (Intel Xeon).", "Together these used 132 vCPU-hours.", "Its runs, timed or not, include those on the perfect crystal, but not any shared ones behind its element's energy."]}}